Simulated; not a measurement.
{"formula": "FeSn3", "space_group": "I4_1/acd", "property": "electric field gradients and quadrupole couplings", "method": {"name": "r²SCAN", "program": "dft", "known_error": "In our tests on 74 crystals, none a known magnet or with a U, 83 quadrupole couplings lay typically 10% from the measured ones, but small ones can be far off, and in four salts with nearly degenerate d orbitals Fe's Mössbauer splittings were mostly 1.6 to 3 times too large."}, "notes": ["The gradients are for atoms at rest. Vzz is the tensor's principal value of largest size. A site's number counts its element's sites in the structure's order.", "Spin–orbit coupling is left out, which can move the gradients at and beside Sn. In our tests it moved some heavy elements' by next to nothing, and Bi's in Bi₂Se₃ by over half.", "The gradients are those of the magnetic state, whose order, uneven filling of the orbitals or slight distortion can give a site a gradient or an asymmetry that the structure's symmetry forbids. Where it makes a site's atoms differ, the largest is given.", "The remaining notes are on the crystal's structure and ground state.", "r²SCAN puts the magnetic metals Cr, Fe and Co too low in energy beside many of their compounds, so one that has been made can seem unstable, most of all where that element is among its competing phases. r²SCAN puts grey tin, the reference for Sn, about 0.1 eV per atom too far below white tin, the metal (against the real difference in Mehl et al., arXiv:2010.07168). So a metal's formation energy can be about 0.1 eV too high for each Sn atom, as our fit to measured intermetallics also finds, with a wide scatter. That changes its energy above the hull only where elemental Sn is a competing phase.", "r²SCAN can give a metal moments that are too large, or that the real one lacks, and can choose the wrong order."], "caution": "Some of these results are doubtful; see the notes after them.", "structure": {"origin_choice": 2, "cell": {"a": 6.436, "c": 35.29}, "sites": [["Fe", "16d", 0, 0.25, 0.3389], ["Sn", "16f", 0.1571, 0.4071, 0.125], ["Sn", "32g", 0.2358, 0.0126, 0.0427]], "relaxed_in": "r²SCAN", "starting_structure": "a guess, made by putting other elements into another crystal's structure, and relaxing or resizing it with learned potentials"}, "values": {"sites": {"Fe": {"Vzz_1e21_V_per_m2": -2.79, "asymmetry": 0.04, "Vzz_axis": "along c (towards a neighbouring Fe)"}, "Sn1": {"Vzz_1e21_V_per_m2": 12.3, "asymmetry": 0.75}, "Sn2": {"Vzz_1e21_V_per_m2": 11.1, "asymmetry": 0.51}}}, "ground_state": {"method": "r²SCAN", "program": "dft", "energy_above_hull_meV_per_atom": 159, "magnetic_order": "ferromagnetic"}, "notes_on_the_results": {"notes": ["By Löwdin's projections, Fe's d orbitals hold 6.84 electrons, and dxy + dx²−y² − (dxz + dyz)/2 − dz² is −0.06, with z along the axis of Vzz. These counts move charge from anions to cations, so they compare only between sites with like neighbours, and to about 0.03 electron. A positive imbalance makes Vzz more positive, but uneven p orbitals, which aren't counted, often outweigh it.", "At Sn1 and Sn2, a coarser mesh of k-points may change the gradient by up to a quarter, or by 0.04 × 10²¹ V/m² where it is small."]}, "run_times": {"this_property": ["r²SCAN single point with electric field gradients, 2 runs (32 atoms, spin-polarised): 1.8 min (100 k-points) and 2.0 min (128 k-points) on 16 vCPUs (AMD EPYC).", "r²SCAN single point (32 atoms, 128 k-points, spin-polarised): 2.4 min on 16 vCPUs (AMD EPYC).", "Together these used 99 vCPU-minutes."]}}